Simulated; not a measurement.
{"formula": "Cu3Au2", "space_group": "Immm", "property": "Bader charges", "method": {"name": "r²SCAN, with Bader's analysis of the density", "program": "our DFT code", "known_error": "In our tests on over 100 crystals, our DFT code's and VASP's mean charges of an element differed by 0.01 e in the median, and by about 0.3 e at most, in perchlorates, where our DFT code's match a calculation with all the electrons."}, "notes": ["Sites are numbered by element in the order of the structure's list, and are given only where an element's atoms differ by 0.05 e or more.", "A Bader charge is not an oxidation state: in a salt it's usually smaller, and in an alloy it also counts how the atoms share the space.", "Our own script averages the atoms' charges, and gives any maximum of the density on a bond between two like atoms of a non-metal or metalloid to those atoms.", "Electrons between the atoms, as in an electride, count as an atom's unless the density has a maximum there.", "The values leave out spin–orbit coupling."], "structure": {"cell": {"a": 2.765, "b": 3.442, "c": 14.77}, "sites": [["Cu", "2a", 0, 0, 0], ["Cu", "4i", 0, 0, 0.4158], ["Au", "4i", 0, 0, 0.185]], "relaxed_in": "r²SCAN", "starting_structure": "a calculated one from the Alexandria database"}, "values": {"mean_charges_e": {"Cu": 0.17, "Au": -0.25}, "charges_of_unlike_sites_e": {"Cu1": 0.1, "Cu2": 0.2}, "mean_basin_volumes_Å3": {"Cu": 11.4, "Au": 18.0}}, "ground_state": {"method": "r²SCAN", "program": "our DFT code", "energy_above_hull_meV_per_atom": 39, "magnetic_order": "none"}, "notes_on_the_results": {"notes": ["The remaining notes are on the crystal's structure and ground state.", "Another structure of this formula, one from OQMD in space group P4/m, lies 30 meV per atom below the crystal."]}, "run_times": {"this_property": ["Our DFT code, r²SCAN single point with Bader charges (5 atoms, 1,296 k-points): 35 s on 4 vCPUs (Intel Xeon)."]}}